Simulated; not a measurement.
{"formula": "In7AlP8", "space_group": "F-43m", "property": "relaxed structure and formation energy", "method": {"name": "r²SCAN+rVV10", "program": "dft", "known_error": "On compounds with a large volume per atom in our tests, it missed measured formation enthalpies by 0.06 eV per atom and volumes by 1.7% on average. Its competing phases and elements may have used one too. Put on one zero, their energies agreed within 0.13 meV per atom in nine of ten, but about one magnetic run in fifty ended in another state."}, "notes": ["A learned potential took the relaxation's first steps, and DFT finished it. No distortion of lower symmetry was looked for, except any that an order of spins or orbitals brings, so the crystal may be unstable against one.", "The hull is built from a list of measured and predicted phases of these elements, in the same method. Most of those were relaxed by a learned potential and then loosely by DFT, which in a few left the potential's cell as it was.", "A label such as In1 counts that element's sites, in the structure's order.", "The formation energy is relative to fcc In, fcc Al and black P (measured enthalpies usually start from red P or else from white P, which lies higher).", "Our list of phases has no other structure of this formula, so none was compared.", "The gap in r²SCAN+rVV10 is typically 20 to 30% too narrow, by our tests."], "caution": "Some of these results are doubtful; see the notes after them.", "structure": {"cell": {"a": 11.663}, "sites": [["In", "4a", 0, 0, 0], ["In", "24g", 0.0006, 0.25, 0.25], ["Al", "4b", 0.5, 0.5, 0.5], ["P", "16e", 0.3806, 0.3806, 0.3806], ["P", "16e", 0.875, 0.875, 0.875]], "relaxed_in": "r²SCAN+rVV10", "before_relaxation": {"source": "an ordered model of a disordered alloy, made by putting other elements into a structure from the Materials Project or the Crystallography Open Database and relaxing it with the learned potential PET-OMat", "space_group": "F-43m", "cell": {"a": 11.796}, "sites": [["In", "4a", 0, 0, 0], ["In", "24g", 0.0004, 0.25, 0.25], ["Al", "4b", 0.5, 0.5, 0.5], ["P", "16e", 0.3809, 0.3809, 0.3809], ["P", "16e", 0.875, 0.875, 0.875]]}}, "values": {"formation_energy_eV_per_atom": -0.391, "energy_above_hull_meV_per_atom": 9, "cohesive_energy_eV_per_atom": 3.56, "band_gap_eV": 1.35, "density_g_per_cm3": 4.52, "volume_Å3_per_atom": 24.79, "magnetic_order": "none", "dimensions_of_bonding": 3, "is_polar": false, "nearest_neighbours_Å": {"Al–P": 2.41, "In–P": 2.52}, "neighbours": {"In1": "4 P at 2.52 Å [InP₄ tetrahedron]", "In2": "4 P (2 at 2.53 and 2 at 2.56 Å) [InP₄ tetrahedron, angles 108 to 115°]", "Al": "4 P at 2.41 Å [AlP₄ tetrahedron]", "P1": "1 Al at 2.41 Å and 3 In at 2.56 Å", "P2": "4 In (1 at 2.52 and 3 at 2.53 Å)"}, "lowest_mixture_of_other_formulas": [{"formula": "InP", "space_group": "F-43m", "share_of_atoms": 0.75, "formation_energy_eV_per_atom": -0.353, "structure_is_from": "the Materials Project"}, {"formula": "InAlP2", "space_group": "I-42d", "share_of_atoms": 0.25, "formation_energy_eV_per_atom": -0.542, "structure_is_from": "Alexandria"}], "energy_above_that_mixture_meV_per_atom": 9}, "notes_on_the_results": {"notes": ["Through its 4 P, In1 shares corners with 12 In (In–P–In 109°). Through its 4 P, In2 shares corners with 10 In (In–P–In 107 to 110°) and 2 Al. Through its 4 P, Al shares corners with 12 In.", "No moments survive from a start with parallel spins.", "Whether the band gap is direct is left open, since the calculated cell is nearly 8 copies of a smaller one, whose bands it folds together."]}, "run_times": {"relaxation_and_ground_state": ["The learned potential PET-MAD, first guess at the structure, which DFT may not use (16 atoms): 16 s on 4 vCPUs (AMD EPYC).", "r²SCAN+rVV10 single point, 2 runs (16 atoms): 14 s (3×3×3 k-mesh, spin-polarised) and 14 s (5×5×5 k-mesh) on 4 vCPUs (AMD EPYC).", "r²SCAN+rVV10 relaxation (16 atoms, 3×3×3 k-mesh, 4 steps): 13 s on 4 vCPUs (AMD EPYC).", "r²SCAN+rVV10 single point with band energies (16 atoms, 3×3×3 k-mesh, bands at 22 k-points): 9 s on 16 vCPUs (AMD EPYC).", "r²SCAN+rVV10 single point with band energies (16 atoms, 3×3×3 k-mesh, bands at 2 k-points): 10 s on 4 vCPUs (AMD EPYC).", "Together these used 6.9 vCPU-minutes."]}}